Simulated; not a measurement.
{"formula": "ScPt2Cu", "space_group": "Pmmm", "property": "Bader charges", "method": {"name": "r²SCAN, with Bader's analysis of the density", "program": "our DFT code", "known_error": "In our tests on over 100 crystals, our DFT code's and VASP's mean charges of an element differed by 0.01 e in the median, and by about 0.3 e at most, in perchlorates, where our DFT code's match a calculation with all the electrons."}, "notes": ["A Bader charge is not an oxidation state: in a salt it's usually smaller, and in an alloy it also counts how the atoms share the space.", "Our own script averages the atoms' charges, and gives any maximum of the density on a bond between two like atoms of a non-metal or metalloid to those atoms.", "Electrons between the atoms, as in an electride, count as an atom's unless the density has a maximum there.", "The values leave out spin–orbit coupling."], "structure": {"cell": {"a": 2.992, "b": 3.588, "c": 5.696}, "sites": [["Sc", "1a", 0, 0, 0], ["Pt", "2t", 0.5, 0.5, 0.2626], ["Cu", "1c", 0, 0, 0.5]], "relaxed_in": "r²SCAN", "starting_structure": "a calculated one from the Alexandria database"}, "values": {"mean_charges_e": {"Sc": 1.66, "Pt": -0.96, "Cu": 0.25}, "mean_basin_volumes_Å3": {"Sc": 9.4, "Pt": 20.2, "Cu": 11.3}}, "ground_state": {"method": "r²SCAN", "program": "our DFT code", "energy_above_hull_meV_per_atom": 81, "magnetic_order": "none"}, "notes_on_the_results": {"notes": ["The remaining notes are on the crystal's structure and ground state.", "The crystal lies 81 meV per atom above another structure of this formula, one from OQMD in space group P4/mmm."]}, "run_times": {"this_property": ["Our DFT code, r²SCAN single point with Bader charges (4 atoms, 3,328 k-points): 20 s on 4 vCPUs (AMD EPYC)."]}}